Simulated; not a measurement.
{"formula": "MoB", "space_group": "Cmcm", "property": "vacancy", "of": {"defect": "B vacancy", "charge": 0}, "method": {"name": "r²SCAN supercell, relaxed in a fixed cell", "program": "dft", "known_error": "In 25 pure metals the vacancy's energy was 0.3 eV from the measured one on average and up to 1.1 eV off; no alloy or metallic compound was checked, and of magnetic compounds only two oxides, whose O vacancies were 0.3 and 0.9 eV too high."}, "notes": ["It is in a supercell of 72 atoms that repeats every 9.4 Å.", "In the compound the chemical potential of B is at most its element's, and wherever it is lower, the vacancy costs less by as much.", "The remaining notes are on the crystal's structure and ground state.", "A real form can lie above another if it is made at high pressure or temperature. DFT can also misrank two forms, as r²SCAN puts rutile above anatase, and hcp Co above bcc."], "values": {"formation_energy_with_its_atom_put_in_its_element_eV": 1.13, "the_same_with_no_atom_moved_eV": 1.19, "element_as": "α-rhombohedral B (space group R-3m)", "change_of_net_moment_muB": 0.0}, "structure": {"cell": {"a": 3.147, "b": 8.493, "c": 3.083}, "sites": [["Mo", "4c", 0, 0.1444, 0.25], ["B", "4c", 0, 0.4402, 0.25]], "relaxed_in": "r²SCAN", "starting_structure": "a calculated one from the Materials Project"}, "ground_state": {"method": "r²SCAN", "program": "dft", "energy_above_hull_meV_per_atom": 12, "magnetic_order": "none"}, "notes_on_the_results": {"notes": ["Relaxing moves the nearest atoms: 2 B by 0.02 Å inwards on average.", "A learned potential (PET-OMat) gave DFT its first guess, and found no other low minimum by pushing the atoms around this vacancy.", "The remaining notes are on the crystal's structure and ground state.", "The crystal lies 12 meV per atom above another structure of this formula, a measured one (COD 9008953) in space group I4_1/amd."]}, "run_times": {"this_property": ["The learned potential PET-OMat, relaxations of a supercell with a vacancy (71 atoms, 1 defect position): 22 s on 16 vCPUs (Intel Xeon).", "r²SCAN relaxation in a fixed cell, 2 runs (3×3×3 k-mesh, 4 steps): 76 s (71 atoms) and 76 s (72 atoms) on 16 vCPUs (AMD EPYC).", "r²SCAN single point, 5 runs: from 16 s (4 atoms, 3,780 k-points) to 5.6 min (71 atoms, 210 k-points) on 16 vCPUs (AMD EPYC), summing to 13 min.", "r²SCAN single point (4 atoms, 486 k-points): 10 s on 4 vCPUs (AMD EPYC).", "Together these used 4.2 vCPU-hours.", "Its runs, timed or not, include those on the perfect crystal, but not any shared ones behind its element's energy."]}}